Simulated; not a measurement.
{"formula": "Ge4Se9", "space_group": "Pca2_1", "property": "a calculation that gave no result", "of": {"calculation": "the electrons' response", "settings": {"functional": "hse06"}}, "method": {"name": "the electrons' response in HSE06, for the crystal as relaxed in r²SCAN+rVV10", "program": "dft"}, "notes": ["The remaining notes are on the crystal's structure and ground state.", "The gap in r²SCAN+rVV10 is typically 20 to 30% too narrow, by our tests."], "structure": {"cell": {"a": 17.842, "b": 7.03, "c": 12.094}, "sites": [["Ge", "4a", 0.0418, 0.1752, 0], ["Ge", "4a", 0.145, 0.6793, 0.498], ["Ge", "4a", 0.1691, 0.8101, 0.9217], ["Ge", "4a", 0.2261, 0.308, 0.934], ["Se", "4a", 0.0082, 0.329, 0.8312], ["Se", "4a", 0.0436, 0.8386, 0.9793], ["Se", "4a", 0.0525, 0.7569, 0.6317], ["Se", "4a", 0.1093, 0.8286, 0.3295], ["Se", "4a", 0.149, 0.2954, 0.0922], ["Se", "4a", 0.1466, 0.341, 0.4809], ["Se", "4a", 0.1774, 0.5366, 0.8083], ["Se", "4a", 0.2157, 0.0538, 0.8058], ["Se", "4a", 0.2432, 0.7878, 0.0811]], "relaxed_in": "r²SCAN+rVV10", "starting_structure": "a measured one from the Crystallography Open Database"}, "ground_state": {"method": "r²SCAN+rVV10", "program": "dft", "energy_above_hull_meV_per_atom": 6, "magnetic_order": "none"}, "notes_on_the_results": {"notes": ["It was stopped before it finished."]}, "run_times": {"this_calculation": ["HSE06 single point (52 atoms, 4 k-points): 1.9 min on 16 vCPUs (AMD EPYC).", "HSE06 DFPT permittivity and Born charges with their ground state, unfinished (52 atoms, 4 k-points): 10 h on 32 vCPUs (Intel Xeon).", "Together these used 321 vCPU-hours."]}}